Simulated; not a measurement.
{"formula": "Rb2Ga2P2S9", "space_group": "Pmn2_1", "property": "orbital make-up of the electronic states", "method": {"name": "r²SCAN+rVV10, with Löwdin's projections of the states", "program": "our DFT code", "known_error": "In our tests on 61 crystals, our DFT code and VASP agreed within 0.05 eV on a centre and 1 point on a share nine times in ten, but another choice of orbitals often changes a share by 10 to 60% of itself, and typically moves a centre by 0.1 eV, or by 0.3 for an early metal's d and 0.7 for a metal's p."}, "notes": ["Our DFT code projects the states on free atoms' orbitals, made orthogonal by Löwdin's method, and our own script averages over energy, so counts and shares are approximate.", "A shell's centre is the mean energy of the middle 80% of its filled states, over all its element's atoms, and its marks are the means around their 10% and 90% points. Its count includes its share of the bonds, so a formally empty shell has one too.", "Energies are from the valence-band top, and states are counted down to −17 eV. A shell may have gaps between its marks, so its centre is a mean and needn't be a level. Weight in a distant band can pull a mark far out, and the centre too.", "The shares of the highest filled and the lowest empty state are means over any states that are degenerate with them. Those within 0.3 eV can differ, since a flatter band nearby can outweigh that state.", "The rest of the states lies in shells that aren't named, such as most elements' outer s, or in no orbital, as between the atoms. Most metals' empty p shells aren't projected on, so their neighbours' counts and shares take in part of that weight.", "These states are calculated without spin–orbit coupling, which would split Rb 4p.", "The remaining notes are on the crystal's structure and ground state.", "The gap in r²SCAN+rVV10 is typically 20 to 30% too narrow, by our tests."], "values": {"filled_shells": {"Rb 4p": {"electrons_per_atom": 6.0, "centre_eV": -9.86, "lower_mark_eV": -9.9, "upper_mark_eV": -9.8}, "Ga 4s": {"electrons_per_atom": 0.9, "centre_eV": -7.47, "lower_mark_eV": -13.3, "upper_mark_eV": -3.8}, "Ga 4p": {"electrons_per_atom": 1.7, "centre_eV": null, "lower_mark_eV": null, "upper_mark_eV": -1.4}, "P 3p": {"electrons_per_atom": 2.8, "centre_eV": null, "lower_mark_eV": null, "upper_mark_eV": -3.6}, "S 3p": {"electrons_per_atom": 4.6, "centre_eV": -2.18, "lower_mark_eV": -6.0, "upper_mark_eV": -0.6}}, "shares_within_0.3_eV_of_the_valence_band_top_percent": {"S 3p": 95, "P 3p": 1, "Ga 4p": 1, "the rest": 4}, "shares_within_0.3_eV_of_the_conduction_band_bottom_percent": {"S 3p": 51, "P 3p": 10, "Ga 4p": 2, "Ga 4s": 1, "the rest": 36}, "shares_of_the_highest_filled_state_percent": {"S 3p": 96, "the rest": 3}, "shares_of_the_lowest_empty_state_percent": {"S 3p": 53, "P 3p": 11, "Ga 4p": 1, "Ga 4s": 1, "the rest": 35}}, "structure": {"cell": {"a": 7.06, "b": 11.841, "c": 9.64}, "sites": [["Rb", "2a", 0, 0.0988, 0], ["Rb", "2a", 0, 0.6135, 0.3413], ["Ga", "4b", 0.2422, 0.2967, 0.3019], ["P", "2a", 0, 0.0563, 0.4227], ["P", "2a", 0, 0.3125, 0.6179], ["S", "2a", 0, 0.1328, 0.6222], ["S", "2a", 0, 0.3468, 0.8176], ["S", "2a", 0, 0.3587, 0.1744], ["S", "2a", 0, 0.6486, 0.6898], ["S", "2a", 0, 0.8945, 0.468], ["S", "4b", 0.242, 0.1005, 0.3171], ["S", "4b", 0.2422, 0.3718, 0.5238]], "relaxed_in": "r²SCAN+rVV10", "starting_structure": "a measured one from the Crystallography Open Database"}, "ground_state": {"method": "r²SCAN+rVV10", "program": "our DFT code", "energy_above_hull_meV_per_atom": 0, "magnetic_order": "none"}, "notes_on_the_results": {"notes": ["Part of Ga 4p lies far down, among the s bands, which pull its lower mark down to −13.1 eV, and can pull its centre too, which comes out at −5.81 eV, so neither is given as a value.", "Part of P 3p lies far down, among the s bands, which pull its lower mark down to −13.1 eV, and can pull its centre too, which comes out at −7.51 eV, so neither is given as a value.", "The highest energy at which Rb 4p holds most of the states is −9.77 eV, and the next band begins 0.90 eV above that."]}, "run_times": {"this_property": ["Our DFT code, r²SCAN+rVV10 single point with density of states (30 atoms, 36 k-points, 240-point k-mesh for the density of states): 2.8 min on 16 vCPUs (AMD EPYC)."]}}